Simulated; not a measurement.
{"material": "AlN with Be on 12.5% of the cation sites and Ti on 12.5% of the cation sites, stress-free", "wanted": "its permittivity, stiffness and piezoelectric constants", "series": ["AlN with 6 X on cation sites and 6 Ti on cation sites, in a cell of 48 formula units, stress-free: the element X changes", "AlN with n Be on cation sites and n Ti on cation sites, in a cell of 48 formula units, stress-free: the number n changes", "AlN with 6 Be on cation sites and 6 X on cation sites, in a cell of 48 formula units, stress-free: the element X changes"], "method": "Plane-wave PAW DFT in our DFT code, at 0 K, in a neutral periodic cell of 48 formula units, Al36Be6Ti6N48, with a smooth cutoff centred at 570 eV (510 in HSE06). Structures were searched with the learned potential PET-MAD, and relaxed on the forces of r²SCAN+rVV10. The cations are in one fixed quasi-random arrangement. The cell's a and c are relaxed, and it keeps its hexagonal shape. Values in r²SCAN, PBEsol, LDA and HSE06 are each relaxed again in that functional, on its own lattice. Gaps are between the last filled and the first empty level on four k-points that include Γ, after a search for lower electronic states. Optical permittivities and Born charges are by perturbation theory, on k-points that our DFT code refines. The ions' harmonic response, the stiffness and the Berry phases are by finite differences on the k-point (¼, ¼, ¼), and in HSE06 on those four points.", "definitions": "Permittivities are relative and at fixed strain, stiffnesses are at fixed field, and piezoelectric constants are the proper ones. All are those of one domain, with no part from moving walls, hopping defects or a change of phase. Axis 3 is c, from a cation to the anion that it bonds along c, and the tensors are averaged about it. d33f = e33/C33 and e31f = e31 − e33·C13/C33 are a clamped film's, kt² = e33²/(e33² + ε₀·ε33·C33), and the sound speed is the longitudinal one at open circuit. The effective polar frequency is that at which one vibration with all the Born charges' strength would give the ions' part of the permittivity. The shifts are means along axis 3, for a field or a strain along it, and linearity is tested only there. Coordinations are Hoppe's effective ones.", "known_errors": ["Mean errors of r²SCAN+rVV10 against measurements at room temperature, with marks that were set beforehand: undoped wurtzites' stiffness, 5% on 15 values (mark 10%); undoped wurtzites' piezoelectric constants, 17% on 6 values (mark 20%); undoped wurtzites' static permittivity, 8% on 5 values (mark 15%); AlScN's stiffness, 5% on 14 values (mark 10%) and 8% on 6 changes with doping (mark 50%); AlScN's piezoelectric constants e, 10% on 11 values (mark 20%) and 22% on 2 changes with doping (mark 50%); AlScN's piezoelectric constants d, 13% on 7 values (mark 30%); d33 in wurtzite alloys other than AlScN, 57% on 4 values (mark 30%), which misses; their gain in d33, 37% on 6 changes with doping (mark 50%); AlN alloys' coupling, 36% on 7 values (mark 30%) and 65% on 2 changes with doping (mark 50%), which misses; AlN alloys' sound speed, 6% on 5 values (mark 7%) and 20% on 3 changes with doping (mark 50%); AlN alloys' static permittivity, 19% on 8 values (mark 20%); wurtzites' optical permittivity, 12% on 11 values (mark 10%) and 37% on 5 changes with doping (mark 50%), which misses.", "For AlN and its alloys alone, the sizes were off by these amounts: static permittivity −35 to +15% (9 values); constants e −13 to +24% (14 values); constants d −22 to +28% (9 values); coupling −4 to +94% (7 values); stiffness −16 to +14% (19 values); optical permittivity −6 to −3% (3 values).", "Most alloys' measured values are films' or resonators', and laboratories differ by up to about half, so that error may not all be the method's. Strained films, GaN's piezoelectric constants and hosts other than AlN, GaN and ZnO weren't checked against measurements.", "Against denser k-meshes, in three alloys, the semilocal permittivities, stiffnesses and e33 moved by 0.2% at most, and the shears' e by under 2%.", "In 8 polar cells VASP, along our DFT code's patterns of shifts, differed on average by 12.6% in the ions' part of ε33, 1.2% in e33 and 0.3% in C33.", "In 12 nitride alloys, the standard deviation between two or three quasi-random arrangements was 0 to 8% in e33, 1 to 12% in d33f and 0 to 5% in ε33."], "phases": {"wurtzite": {"static_permittivity_33": {"r²SCAN+rVV10": 12.89, "r²SCAN": 12.92, "PBEsol": 13.84, "LDA": 13.62, "HSE06": 12.81}, "static_permittivity_11": {"r²SCAN+rVV10": 9.5, "r²SCAN": 9.56, "PBEsol": 10.07, "LDA": 9.83, "HSE06": 9.44}, "optical_permittivity_33": {"r²SCAN+rVV10": 5.2, "r²SCAN": 5.17, "PBEsol": 5.72, "LDA": 5.65, "HSE06": 4.95}, "optical_permittivity_11": {"r²SCAN+rVV10": 4.85, "r²SCAN": 4.83, "PBEsol": 5.29, "LDA": 5.22, "HSE06": 4.67}, "e33_C_per_m2": {"r²SCAN+rVV10": 2.16, "r²SCAN": 2.06, "PBEsol": 2.33, "LDA": 2.5, "HSE06": 2.18}, "e31_C_per_m2": {"r²SCAN+rVV10": -0.57, "r²SCAN": -0.53, "PBEsol": -0.63, "LDA": -0.68, "HSE06": -0.54}, "e15_C_per_m2": {"r²SCAN+rVV10": -0.18, "r²SCAN": -0.16, "PBEsol": -0.22, "LDA": -0.24, "HSE06": -0.17}, "d33_pm_per_V": {"r²SCAN+rVV10": 10.7, "r²SCAN": 10.1, "PBEsol": 13.5, "LDA": 14.2, "HSE06": 11.0}, "d31_pm_per_V": {"r²SCAN+rVV10": -3.7, "r²SCAN": -3.5, "PBEsol": -4.7, "LDA": -5.0, "HSE06": -3.7}, "d15_pm_per_V": {"r²SCAN+rVV10": -1.5, "r²SCAN": -1.4, "PBEsol": -2.1, "LDA": -2.2, "HSE06": -1.5}, "d33f_pm_per_V": {"r²SCAN+rVV10": 7.51, "r²SCAN": 7.17, "PBEsol": 8.98, "LDA": 9.31, "HSE06": 7.68}, "e31f_C_per_m2": {"r²SCAN+rVV10": -1.5, "r²SCAN": -1.4, "PBEsol": -1.74, "LDA": -1.9, "HSE06": -1.51}, "thickness_coupling_kt2_percent": {"r²SCAN+rVV10": 12.4, "r²SCAN": 11.4, "PBEsol": 14.6, "LDA": 16.2, "HSE06": 12.8}, "C33_GPa": {"r²SCAN+rVV10": 287, "r²SCAN": 288, "PBEsol": 260, "LDA": 268, "HSE06": 283}, "C11_GPa": {"r²SCAN+rVV10": 369, "r²SCAN": 367, "PBEsol": 345, "LDA": 361, "HSE06": 370}, "C12_GPa": {"r²SCAN+rVV10": 144, "r²SCAN": 141, "PBEsol": 141, "LDA": 150, "HSE06": 144}, "C13_GPa": {"r²SCAN+rVV10": 124, "r²SCAN": 121, "PBEsol": 124, "LDA": 131, "HSE06": 125}, "C44_GPa": {"r²SCAN+rVV10": 114, "r²SCAN": 115, "PBEsol": 105, "LDA": 109, "HSE06": 116}, "sound_speed_along_c_km_per_s": {"r²SCAN+rVV10": 9.89, "r²SCAN": 9.87, "PBEsol": 9.56, "LDA": 9.68, "HSE06": 9.84}, "gap_eV": {"r²SCAN+rVV10": 2.03, "r²SCAN": 2.04, "PBEsol": 1.74, "LDA": 1.71, "HSE06": 3.01}, "lattice_constants_A": {"r²SCAN+rVV10": [3.111, 4.895], "r²SCAN": [3.114, 4.904], "PBEsol": [3.117, 4.892], "LDA": [3.094, 4.847], "HSE06": [3.11, 4.888]}, "what_explains_them_in_r²SCAN+rVV10": {"c_over_a": 1.574, "mean_u": 0.3862, "least_and_most_buckling_of_a_column_A": [0.49, 0.7], "volume_per_cation_site_A3": 20.51, "density_g_per_cm3": 3.348, "by_element": {"Al": {"coordination": 4.0, "bond_A": 1.885, "bader_charge_e": 2.5, "born_charge_11_33_e": [2.62, 2.79], "shift_against_N_pm_per_MV_per_cm": 0.26, "shift_against_N_pm_per_percent_of_strain": 1.05}, "Ti": {"coordination": 3.9, "bond_A": 1.914, "bader_charge_e": 2.04, "born_charge_11_33_e": [3.45, 3.97], "shift_against_N_pm_per_MV_per_cm": 0.47, "shift_against_N_pm_per_percent_of_strain": 2.55}, "Be": {"coordination": 3.9, "bond_A": 1.815, "bader_charge_e": 1.73, "born_charge_11_33_e": [1.82, 1.92], "shift_against_N_pm_per_MV_per_cm": 0.32, "shift_against_N_pm_per_percent_of_strain": 0.03}, "N": {"coordination": 4.0, "bond_A": 1.882, "bader_charge_e": -2.35, "born_charge_11_33_e": [-2.62, -2.83]}}, "largest_shear_stress_that_the_held_shape_leaves_GPa": 0.2, "effective_polar_frequency_11_33_per_cm": [633, 530], "ions'_part_of_the_permittivity_33": {"linear": 7.7, "between fields of ±1 MV/cm": 7.68}, "with_the_ions_clamped": {"e33_C_per_m2": -0.54, "C33_GPa": 441}, "ions'_part_of_e33_C_per_m2": {"linear": 2.7, "between strains of ±0.5%": 2.7}}}}, "changes": {"from": "AlN, stress-free", "the wurtzite phase's static permittivity along c": {"r²SCAN+rVV10": 3.74, "r²SCAN": 3.75, "PBEsol": 4.05, "LDA": 4.09, "HSE06": 3.66, "methods_agree_on_the_sign": "yes"}, "the wurtzite phase's e33, in C/m²": {"r²SCAN+rVV10": 0.65, "r²SCAN": 0.6, "PBEsol": 0.74, "LDA": 0.86, "HSE06": 0.65, "methods_agree_on_the_sign": "yes"}, "the wurtzite phase's d33 with its plane clamped, in pm/V": {"r²SCAN+rVV10": 3.59, "r²SCAN": 3.36, "PBEsol": 4.5, "LDA": 4.88, "HSE06": 3.66, "methods_agree_on_the_sign": "yes"}, "the wurtzite phase's thickness coupling kt², in %": {"r²SCAN+rVV10": 5.6, "r²SCAN": 5.0, "PBEsol": 7.0, "LDA": 8.3, "HSE06": 5.7, "methods_agree_on_the_sign": "yes"}, "the wurtzite phase's C33, in GPa": {"r²SCAN+rVV10": -97, "r²SCAN": -96, "PBEsol": -94, "LDA": -103, "HSE06": -98, "methods_agree_on_the_sign": "yes"}}, "r²SCAN+rVV10_structure_of_the_wurtzite_phase": {"cell_A": [[9.332, 0.0, 0.0], [0.0, 10.775, 0.0], [0.0, 0.0, 9.79]], "fractional_positions": {"Al": "0.9976 0.0006 0.9991; 0.1692 0.2443 0.9962; 0.0046 0.1634 0.2523; 0.1684 0.4107 0.2510; 0.0025 0.9984 0.5019; 0.1728 0.2397 0.5076; 0.0047 0.1655 0.7502; 0.1709 0.4119 0.7506; 0.0011 0.4976 0.9964; 0.0015 0.6693 0.2549; 0.1714 0.9245 0.2539; 0.0011 0.5000 0.5054; 0.1675 0.7581 0.5109; 0.9999 0.6666 0.7474; 0.1765 0.9260 0.7455; 0.3335 0.1617 0.2499; 0.4965 0.4074 0.2493; 0.4952 0.2414 0.5155; 0.3345 0.4990 0.9890; 0.5018 0.7623 0.9875; 0.4968 0.9280 0.2492; 0.4955 0.7616 0.5091; 0.4934 0.9262 0.7547; 0.8327 0.2435 0.9964; 0.6618 0.1616 0.2481; 0.6621 0.9993 0.4994; 0.8328 0.2446 0.5032; 0.6647 0.1635 0.7501; 0.8303 0.4143 0.7523; 0.6630 0.4997 0.9891; 0.8299 0.7553 0.9960; 0.8317 0.9229 0.2484; 0.6637 0.4969 0.5099; 0.8341 0.7538 0.5039; 0.6589 0.6659 0.7507; 0.8298 0.9191 0.7549", "Ti": "0.1687 0.7561 0.9798; 0.4962 0.2415 0.9755; 0.3315 0.6681 0.2412; 0.3358 0.4997 0.5094; 0.8338 0.4137 0.2458; 0.6657 0.6690 0.2480", "Be": "0.3443 0.0021 0.0036; 0.3360 0.0050 0.5087; 0.3331 0.1613 0.7501; 0.5034 0.4108 0.7537; 0.3370 0.6718 0.7499; 0.6617 0.9965 0.0039", "N": "0.0012 0.9998 0.1926; 0.1667 0.2489 0.1911; 0.0005 0.1663 0.4436; 0.1656 0.4137 0.4447; 0.9992 0.9987 0.6941; 0.1718 0.2472 0.6969; 0.9999 0.1666 0.9430; 0.1669 0.4153 0.9437; 0.0046 0.5020 0.1936; 0.1625 0.7535 0.1872; 0.0021 0.6672 0.4466; 0.1702 0.9186 0.4451; 0.9996 0.4978 0.6959; 0.1722 0.7493 0.7044; 0.9934 0.6641 0.9424; 0.1703 0.9233 0.9416; 0.3319 0.0007 0.1835; 0.4992 0.2475 0.1839; 0.3356 0.1629 0.4410; 0.5027 0.4118 0.4423; 0.3354 0.0098 0.6854; 0.4974 0.2530 0.7078; 0.3287 0.1567 0.9390; 0.4988 0.4189 0.9367; 0.3335 0.4963 0.1906; 0.4998 0.7555 0.1887; 0.3323 0.6711 0.4387; 0.4952 0.9202 0.4407; 0.3363 0.5044 0.6971; 0.4925 0.7509 0.6988; 0.3393 0.6671 0.9448; 0.5007 0.9266 0.9468; 0.6666 0.9995 0.1883; 0.8341 0.2458 0.1931; 0.6650 0.1678 0.4422; 0.8330 0.4167 0.4417; 0.6664 0.9993 0.6897; 0.8342 0.2490 0.6943; 0.6720 0.1565 0.9435; 0.8325 0.4142 0.9486; 0.6605 0.4975 0.1895; 0.8363 0.7507 0.1933; 0.6638 0.6660 0.4436; 0.8330 0.9168 0.4411; 0.6626 0.4971 0.6988; 0.8303 0.7490 0.6947; 0.6656 0.6677 0.9466; 0.8294 0.9189 0.9466"}}, "run_times": ["one phase's search with PET-MAD, and its r²SCAN+rVV10 relaxations in our DFT code, 2 runs (96 atoms): 112 to 128 s each on 8 vCPUs (AMD EPYC).", "r²SCAN+rVV10 relaxations and responses to fields and strains, for 1 phase, in our DFT code (96 atoms): 2,098 s on 16 vCPUs (Intel Xeon).", "the phases relaxed again in r²SCAN, in our DFT code, with steps from PET-MAD (96 atoms): 105 s on 8 vCPUs (Intel Xeon).", "r²SCAN relaxations and responses to fields and strains, for 1 phase, in our DFT code (96 atoms): 1,014 s on 16 vCPUs (Intel Xeon).", "the phases relaxed again in PBEsol, in our DFT code, with steps from PET-MAD (96 atoms): 42 s on 8 vCPUs (AMD EPYC).", "PBEsol relaxations and responses to fields and strains, for 1 phase, in our DFT code (96 atoms): 597 s on 16 vCPUs (Intel Xeon).", "the phases relaxed again in LDA, in our DFT code, with steps from PET-MAD (96 atoms): 40 s on 8 vCPUs (Intel Xeon).", "LDA relaxations and responses to fields and strains, for 1 phase, in our DFT code (96 atoms): 518 s on 16 vCPUs (Intel Xeon).", "HSE06 relaxations and responses to fields and strains, for 1 phase, in our DFT code (96 atoms): 136 s on one H100."]}